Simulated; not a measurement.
{"formula": "PrP3O9·3H2O", "space_group": "P-6", "property": "relaxed structure and formation energy", "method": {"name": "r²SCAN", "program": "our DFT code", "known_error": "On compounds of trivalent lanthanides with 4f in the core in our tests, it missed measured volumes by 1.5% and five formation enthalpies by 0.1 eV per atom on average. Its competing phases and elements may have used any of our builds. Put on one zero, their energies agreed within 0.13 meV per atom in nine of ten, but about one magnetic run in fifty ended in another state."}, "notes": ["The hull is built from a list of measured and predicted phases of these elements, in the same method. Most of those were relaxed by a learned potential and then loosely by DFT, which in a few left the potential's cell as it was.", "The formation energy leaves out zero-point energy, which matters with so much hydrogen.", "A label such as O1 counts that element's sites, in the structure's order.", "Our list of phases has no other structure of this formula, so none was compared.", "Pr is calculated as trivalent, with its 4f electrons held in the core, so their moment and levels are left out. Its PAW file is pslibrary's, regenerated with an added f projector that was set by agreement with VASP.", "Holding 4f in the core leaves false steps in formation energy from one lanthanide to the next. In our tests against measurement, and relative to La₂O₃, the sesquioxides in plain r²SCAN are bound too weakly by 0.4 eV for each Pr, 0.25 for Nd and 0.1 for Sm, and too strongly by up to 0.1 for Tb to Er and 0.2 for Tm. Gd's and Lu's, with 4f in the valence, are 0.15 and 0.2 too weak on that scale. The steps are smaller in alloys. The energy above the hull mostly cancels these steps. A frozen 4f shell overstates the lanthanides' contraction. In our r²SCAN tests against measured cells, insulators' volumes were typically 2% too large with Pr or Nd and 1 to 2% too small with Dy to Tm, against 0.5% too large with Y, La or Lu. Pr's filled 4f level can really lie above the anions' bands, and narrow the gap greatly. Pr₂O₃'s measured optical gap is 3.9 eV (quoted by Boust et al., arXiv:2110.00400), while in our test HSE06 gave 5.3 with Pr's 4f shell frozen.", "The gap in r²SCAN is usually too narrow, unless a real 4f level lies inside it."], "values": {"formation_energy_eV_per_atom": -2.026, "energy_above_hull_meV_per_atom": 30, "band_gap_eV": 6.14, "gap_is_direct": false, "least_direct_gap_eV": 6.42, "density_g_per_cm3": 3.03, "volume_Å3_per_atom": 10.76, "magnetic_order_without_4f_moments": "none", "dimensions_of_bonding": 3, "is_polar": false, "nearest_neighbours_Å": {"H–O": 0.97, "P–O": 1.49, "Pr–O": 2.51}, "neighbours": {"Pr": "9 O (6 at 2.51 and 3 at 2.57 Å) [PrO₉ tricapped trigonal prism]", "H": "1 O at 0.97 Å, facing 1 O at 2.05 Å (O–H···O 156°)", "P": "4 O (2 at 1.49 and 2 at 1.60 Å)", "O1": "2 H at 0.97 Å (104° apart) and 1 Pr at 2.57 Å", "O2": "2 P at 1.60 Å (137° apart)", "O3": "1 P at 1.49 Å and 1 Pr at 2.51 Å"}, "lowest_mixture_of_other_formulas": [{"formula": "H3PO4", "space_group": "P2_1/c", "share_of_atoms": 0.727, "formation_energy_eV_per_atom": -1.61, "structure_is_from": "the Materials Project"}, {"formula": "PrPO4", "space_group": "P2_1/c", "share_of_atoms": 0.273, "formation_energy_eV_per_atom": -3.246, "structure_is_from": "the Materials Project"}], "energy_above_that_mixture_meV_per_atom": 30}, "measured": ["Measured: density 2.988 g/cm³ (calculated from measured unit cell, X-ray)."], "structure": {"cell": {"a": 6.672, "c": 6.137}, "sites": [["Pr", "1a", 0, 0, 0], ["H", "6l", 0.0402, 0.4929, 0.1242], ["P", "3k", 0.386, 0.279, 0.5], ["O", "3j", 0.0325, 0.3999, 0], ["O", "3k", 0.476, 0.0974, 0.5], ["O", "6l", 0.2668, 0.2617, 0.2905]], "relaxed_in": "r²SCAN", "before_relaxation": {"source": "a calculated one from the Materials Project", "space_group": "P-6", "cell": {"a": 6.874, "c": 6.125}, "sites": [["Pr", "1a", 0, 0, 0], ["H", "6l", 0.057, 0.4894, 0.1259], ["P", "3k", 0.3885, 0.2705, 0.5], ["O", "3j", 0.0613, 0.4044, 0], ["O", "3k", 0.4848, 0.0987, 0.5], ["O", "6l", 0.271, 0.2494, 0.2881]]}}, "notes_on_the_results": {"notes": ["DFT reaches this structure both by itself and after a learned potential has taken the relaxation's first steps. No distortion of lower symmetry was looked for, except any that an order of spins or orbitals brings, so the crystal may be unstable against one.", "Through its 9 O, Pr shares corners with 6 P. Through its 4 O, P shares corners with 2 Pr and 2 P (P–O–P 137°).", "The formation energy is relative to double hcp Pr, H₂ molecules, black P (measured enthalpies usually start from red P or else from white P, which lies higher) and O₂ molecules.", "No moments survive from a start with parallel spins.", "The band gap is indirect, from L to Γ. The least direct gap lies at Γ."]}, "run_times": {"relaxation_and_ground_state": ["The learned potential PET-OMat, first guess at the structure, which DFT may not use (22 atoms): 9 s on 4 vCPUs (Intel Xeon).", "Our DFT code, r²SCAN single point, 3 runs (22 atoms): from 23 s (6×6×6 k-mesh) to 27 s (4×4×4 k-mesh, spin-polarised) on 4 vCPUs (AMD EPYC), summing to 77 s.", "Our DFT code, r²SCAN relaxation (22 atoms, 4×4×4 k-mesh, 8 steps): 12 s on 16 vCPUs (AMD EPYC).", "Our DFT code, r²SCAN relaxation (22 atoms, 36 k-points, 8 steps): 32 s on 4 vCPUs (AMD EPYC).", "Our DFT code, r²SCAN single point with band energies (22 atoms, 4×4×4 k-mesh, bands at 46 k-points): 12 s on 16 vCPUs (AMD EPYC).", "Our DFT code, r²SCAN single point with band energies (22 atoms, 4×4×4 k-mesh, bands at 29 k-points): 19 s on 4 vCPUs (AMD EPYC).", "Together these used 16 vCPU-minutes."]}}